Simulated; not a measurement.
{"formula": "PdSb2O6", "space_group": "P4_2/mnm", "property": "Mössbauer parameters", "of": {"nucleus": "121Sb"}, "method": {"name": "r²SCAN", "program": "dft", "known_error": "In our tests its isomer shifts missed 16 measured ones by 0.5 mm/s on average, and its quadrupole couplings missed 83 measured ones of various elements, three of them Sb's, by 10% in the median."}, "notes": ["The parameters are for atoms at rest. Velocities are for the γ ray of 37.13 keV. The coupling is eQVzz, for the ground level's tabulated quadrupole moment Q of −543 mb (Stone, IAEA, INDC(NDS)-0833, 2021).", "The hyperfine field rests on the calculated magnetic order, leaves out its orbital and dipolar parts, and isn't given as a value. At Sb in Pd₂MnSb it was 15% too large (Phys. Rev. C 13, OSTI 7362589).", "The isomer shift is against InSb, from the density at the nucleus by a straight line that is fitted to the measured shifts of 16 sites. In our tests that line put InSb itself at +0.47 mm/s, and not at zero. How well it ranks similar crystals hasn't been tested.", "Spin–orbit coupling is left out, which can move the gradients at and beside Sb. In our tests it moved some heavy elements' by next to nothing, and Bi's in Bi₂Se₃ by over half.", "The gradients are those of the magnetic state, whose order, uneven filling of the orbitals or slight distortion can give a site a gradient or an asymmetry that the structure's symmetry forbids.", "The remaining notes are on the crystal's structure and ground state.", "r²SCAN can choose the wrong magnetic order, or give one to a crystal that really has none."], "caution": "The crystal's structure or ground state is in some doubt; see the notes after the results.", "values": {"sites": {"Sb": {"isomer_shift_mm_per_s": 7.75, "quadrupole_coupling_mm_per_s": 1.62, "Vzz_1e21_V_per_m2": -3.7, "asymmetry": 0.04, "Vzz_axis": "along c", "contact_hyperfine_field_T": null}}}, "structure": {"cell": {"a": 4.765, "c": 9.474}, "sites": [["Pd", "2a", 0, 0, 0], ["Sb", "4e", 0, 0, 0.3321], ["O", "4f", 0.3182, 0.3182, 0], ["O", "8j", 0.2962, 0.2962, 0.3199]], "relaxed_in": "r²SCAN", "starting_structure": "a guess, made by putting other elements into another crystal's structure, and relaxing or resizing it with learned potentials"}, "ground_state": {"method": "r²SCAN", "program": "dft", "energy_above_hull_meV_per_atom": 0, "magnetic_order": "antiferromagnetic"}, "notes_on_the_results": {"notes": ["At Sb the calculation gives a contact hyperfine field of size 1.8 T.", "By Löwdin's projections, Sb's valence shell holds 1.01 s and 1.73 p electrons, of which the p orbital along the axis of Vzz holds 0.58 electrons, and the two across it 0.58 each on average. These counts move charge from anions to cations, so they compare only between sites with like neighbours, and to about 0.03 electron. In our tests an imbalance of under 0.2 electron followed the gradient poorly. In a few test crystals an s electron was worth about −19 mm/s of shift, and a p electron +1.", "The remaining notes are on the crystal's structure and ground state.", "The ground state's band edges weren't searched for again with spin–orbit coupling, so its gap with that may be too wide.", "Without a U, the gap in r²SCAN of a compound with moments on an open d shell can be several times too narrow."]}, "run_times": {"this_property": ["r²SCAN single point with electric field gradients (36 atoms, 90 k-points, spin-polarised): 30 s on 16 vCPUs (AMD EPYC).", "r²SCAN single point (36 atoms, 90 k-points, spin-polarised): 57 s on 16 vCPUs (AMD EPYC).", "Together these used 23 vCPU-minutes."]}}